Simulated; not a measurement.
{"series": "H replaced by X (6.1 per nm², or 1/2 for each (1×1) cell of the unreconstructed face), on 4H-SiC(000-1), with one H on each top C atom", "what_changes": "the halogen X", "about": "These values are gathered from the members' own records, and the series may have further members that aren't given here. A pair of members is compared in the methods that have both. The methods disagree on it if two put it in opposite orders, each by more than any stated margin, and it's otherwise too close to tell if one is within that margin. Signs are counted likewise. A percentage is null where the mean size is within the margin. Agreement between methods doesn't show that they're right.", "quantities": [{"quantity": "the mean energy of H(surface) + HX(g) → X(surface) + H₂(g), in eV", "methods_and_checks": ["r²SCAN+rVV10, on the lowest structures that a search on learned potentials and DFT's relaxations found. A mean or a change counts from the starting surface. RPBE, rev-vdW-DF2 and HSE06 are single points on the r²SCAN+rVV10 structures and lattice, and of those only rev-vdW-DF2 has dispersion. The cell keeps the untreated lattice, so a modified layer can be strained. Energies have no zero-point, thermal or spin–orbit terms, and none is a barrier. Against measurements, r²SCAN+rVV10 overbound atoms on metals by a mean 12% of their bonds (28% for halogens), where RPBE erred by 5%, and its shifts of levels were off by 38%. Both missed our marks. No binding energy was checked on a semiconductor."], "members": [{"member": "F", "note": "Back bonds broken in the cell, besides those of the atoms that were exchanged: 6. Added atoms that lie beneath a neighbour: 0. Atoms other than H, N, O, S and halogens that lie over 1.2 Å from the starting places that they best match: 6 C (up to 1.4 Å) and 6 Si (up to 1.3 Å). With so many moved, another matching of the atoms could give far fewer broken and new bonds. New bonds among the surface's own atoms: 6 C–C.", "r²SCAN+rVV10": 0.54, "RPBE": 0.51, "rev-vdW-DF2": 0.41, "HSE06": 0.75}, {"member": "Cl", "note": "The added atoms lie on the surface, and break none of its back bonds.", "r²SCAN+rVV10": 0.94, "RPBE": 1.24, "rev-vdW-DF2": 0.81, "HSE06": 1.21}, {"member": "Br", "note": "The added atoms lie on the surface, and break none of its back bonds.", "r²SCAN+rVV10": 0.81, "RPBE": 1.19, "rev-vdW-DF2": 0.7, "HSE06": 1.12}, {"member": "I", "note": "The added atoms lie on the surface, and break none of its back bonds.", "r²SCAN+rVV10": 0.77, "RPBE": 1.27, "rev-vdW-DF2": 0.67, "HSE06": 1.14}], "agreement": {"margin": 0.03, "all methods": {"on_each_member's_sign": {"agree": 4, "disagree": 0}, "on_each_pair's_order": {"agree": 4, "disagree": 1, "too_close_to_tell": 1}}, "RPBE against r²SCAN+rVV10": {"on_each_member's_sign": {"agree": 4, "disagree": 0}, "on_each_pair's_order": {"agree": 4, "disagree": 1, "too_close_to_tell": 1}, "mean_difference": 0.287, "mean_absolute_difference_as_percent_of_the_mean_size": 39.5, "mean_absolute_difference_in_changes_between_members_as_percent_of_their_mean_size": 134.7}, "rev-vdW-DF2 against r²SCAN+rVV10": {"on_each_member's_sign": {"agree": 4, "disagree": 0}, "on_each_pair's_order": {"agree": 5, "disagree": 0, "too_close_to_tell": 1}, "mean_difference": -0.118, "mean_absolute_difference_as_percent_of_the_mean_size": 15.4, "mean_absolute_difference_in_changes_between_members_as_percent_of_their_mean_size": 8.9}, "HSE06 against r²SCAN+rVV10": {"on_each_member's_sign": {"agree": 4, "disagree": 0}, "on_each_pair's_order": {"agree": 5, "disagree": 0, "too_close_to_tell": 1}, "mean_difference": 0.29, "mean_absolute_difference_as_percent_of_the_mean_size": 37.9, "mean_absolute_difference_in_changes_between_members_as_percent_of_their_mean_size": 41.9}}}, {"quantity": "the rise of the vacuum level over the slab's inside, in eV", "methods_and_checks": [{"for": ["F"], "about": "r²SCAN+rVV10, on the lowest structures that a search on learned potentials and DFT's relaxations found. A mean or a change counts from the starting surface. RPBE, rev-vdW-DF2 and HSE06 are single points on the r²SCAN+rVV10 structures and lattice, and of those only rev-vdW-DF2 has dispersion. The cell keeps the untreated lattice, so a modified layer can be strained. Energies have no zero-point, thermal or spin–orbit terms, and none is a barrier. Against measurements, r²SCAN+rVV10 overbound atoms on metals by a mean 12% of their bonds (28% for halogens), where RPBE erred by 5%, and its shifts of levels were off by 38%. Both missed our marks. No binding energy was checked on a semiconductor. A rebuilt layer's shift of levels depends on the structure that its search ended in, which all the methods share. In 76 such layers a second search moved it by a mean 22% (0.24 eV) in r²SCAN+rVV10, and by up to 2 eV, with a change of sign. It moved 78 plain overlayers' shifts by a mean 4%, and seven of those by 0.05 to 0.5 eV."}, {"for": ["Cl", "Br", "I"], "about": "r²SCAN+rVV10, on the lowest structures that a search on learned potentials and DFT's relaxations found. A mean or a change counts from the starting surface. RPBE, rev-vdW-DF2 and HSE06 are single points on the r²SCAN+rVV10 structures and lattice, and of those only rev-vdW-DF2 has dispersion. The cell keeps the untreated lattice, so a modified layer can be strained. Energies have no zero-point, thermal or spin–orbit terms, and none is a barrier. Against measurements, r²SCAN+rVV10 overbound atoms on metals by a mean 12% of their bonds (28% for halogens), where RPBE erred by 5%, and its shifts of levels were off by 38%. Both missed our marks. No binding energy was checked on a semiconductor."}], "members": [{"member": "F", "r²SCAN+rVV10": 2.27, "RPBE": 2.21, "rev-vdW-DF2": 2.2, "HSE06": 2.36}, {"member": "Cl", "r²SCAN+rVV10": 1.98, "RPBE": 1.88, "rev-vdW-DF2": 1.84, "HSE06": 1.99}, {"member": "Br", "r²SCAN+rVV10": 1.68, "RPBE": 1.56, "rev-vdW-DF2": 1.53, "HSE06": 1.67}, {"member": "I", "r²SCAN+rVV10": 1.33, "RPBE": 1.22, "rev-vdW-DF2": 1.18, "HSE06": 1.29}], "agreement": {"margin": 0.03, "all methods": {"on_each_member's_sign": {"agree": 4, "disagree": 0}, "on_each_pair's_order": {"agree": 6, "disagree": 0}}, "RPBE against r²SCAN+rVV10": {"on_each_member's_sign": {"agree": 4, "disagree": 0}, "on_each_pair's_order": {"agree": 6, "disagree": 0}, "mean_difference": -0.0975, "mean_absolute_difference_as_percent_of_the_mean_size": 5.4, "mean_absolute_difference_in_changes_between_members_as_percent_of_their_mean_size": 6.1}, "rev-vdW-DF2 against r²SCAN+rVV10": {"on_each_member's_sign": {"agree": 4, "disagree": 0}, "on_each_pair's_order": {"agree": 6, "disagree": 0}, "mean_difference": -0.127, "mean_absolute_difference_as_percent_of_the_mean_size": 7.0, "mean_absolute_difference_in_changes_between_members_as_percent_of_their_mean_size": 8.0}, "HSE06 against r²SCAN+rVV10": {"on_each_member's_sign": {"agree": 4, "disagree": 0}, "on_each_pair's_order": {"agree": 6, "disagree": 0}, "mean_difference": 0.0125, "mean_absolute_difference_as_percent_of_the_mean_size": 2.1, "mean_absolute_difference_in_changes_between_members_as_percent_of_their_mean_size": 13.1}}}, {"quantity": "the energy to take off SiX₄(g), in eV", "methods_and_checks": ["r²SCAN+rVV10. Each value is one local removal from the lowest structure that a search found, with ligands from within 5 Å. What stays behind was only relaxed, so a value is an upper bound, and can jump by several eV between members with the atom that was within reach and how well its hole heals. All the methods share those structures, so their agreement doesn't make such a jump a trend in etching. None has been checked against a measurement. RPBE, rev-vdW-DF2 and HSE06 are single points on the r²SCAN+rVV10 structures and lattice, and of those only rev-vdW-DF2 has dispersion. The cell keeps the untreated lattice, so a modified layer can be strained. Energies have no zero-point, thermal or spin–orbit terms, and none is a barrier."], "members": [{"member": "F", "note": "Bonds cut: 3 C–Si and 3 Si–F. It had 1 of its 4 ligands, and took 3 from other atoms.", "r²SCAN+rVV10": 9.01, "RPBE": 7.91, "rev-vdW-DF2": 8.61, "HSE06": 8.61}, {"member": "Cl", "note": "Bonds cut: 4 C–Si and 4 C–Cl. It had none of its 4 ligands, and took 4 from other atoms.", "r²SCAN+rVV10": 3.44, "RPBE": 1.11, "rev-vdW-DF2": 3.44, "HSE06": 2.89}, {"member": "Br", "note": "Bonds cut: 4 C–Si and 4 C–Br. It had none of its 4 ligands, and took 4 from other atoms.", "r²SCAN+rVV10": 4.05, "RPBE": 1.28, "rev-vdW-DF2": 3.94, "HSE06": 3.26}, {"member": "I", "note": "Bonds cut: 4 C–Si and 4 C–I. It had none of its 4 ligands, and took 4 from other atoms.", "r²SCAN+rVV10": 4.33, "RPBE": 0.95, "rev-vdW-DF2": 4.16, "HSE06": 3.25}], "agreement": {"margin": 0.03, "all methods": {"on_each_member's_sign": {"agree": 4, "disagree": 0}, "on_each_pair's_order": {"agree": 4, "disagree": 2}}, "RPBE against r²SCAN+rVV10": {"on_each_member's_sign": {"agree": 4, "disagree": 0}, "on_each_pair's_order": {"agree": 4, "disagree": 2}, "mean_difference": -2.39, "mean_absolute_difference_as_percent_of_the_mean_size": 46.0, "mean_absolute_difference_in_changes_between_members_as_percent_of_their_mean_size": 42.8}, "rev-vdW-DF2 against r²SCAN+rVV10": {"on_each_member's_sign": {"agree": 4, "disagree": 0}, "on_each_pair's_order": {"agree": 6, "disagree": 0}, "mean_difference": -0.17, "mean_absolute_difference_as_percent_of_the_mean_size": 3.3, "mean_absolute_difference_in_changes_between_members_as_percent_of_their_mean_size": 7.4}, "HSE06 against r²SCAN+rVV10": {"on_each_member's_sign": {"agree": 4, "disagree": 0}, "on_each_pair's_order": {"agree": 5, "disagree": 0, "too_close_to_tell": 1}, "mean_difference": -0.705, "mean_absolute_difference_as_percent_of_the_mean_size": 13.5, "mean_absolute_difference_in_changes_between_members_as_percent_of_their_mean_size": 13.4}}}]}